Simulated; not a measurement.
{"material": "amorphous Ti₁O₁.₇₁N₀.₁₉ on InGaP₂", "family": "amorphous insulators on silicon, germanium and other cubic channels", "design": {"channel": "InGaP2", "host": "Ti", "guest": "Ti", "share": 0.5, "nitrogen": 0.1}, "what": "one periodic stack of amorphous Ti₁O₁.₇₁N₀.₁₉ and InGaP₂(001), with two interfaces", "formula": "Ga24In24Ti46N10O89P40", "method": "A stack is periodic, with two abrupt interfaces on InGaP₂(001), and has no native oxide, interlayer, hydrogen or fixed charge. Both of the channel's faces end in Ga and In. The insulator has just enough extra anions to take the electrons of the faces' cut bonds. The channel is an unstrained, ordered cell of eight atoms, and not a random alloy. The insulator was melted and quenched between the faces by the learned potential PET-MAD, with every mass set to 25 u, under restraints that keep the channel whole, its back bonds free of anions, the anions apart and the film unpolarised. Then r²SCAN relaxed it for up to about eight steps at one k-point, with the channel's inner planes held, and lined up the two sides by the potentials at their atoms. The insulator's edges are medians over 6 cells of the glass alone, which PET-MAD quenched and r²SCAN relaxed. They are from PBE0 with 1/ε∞ of exact exchange, in one snapshot of PET-MAD's zero-point and 300 K vibrations. The channel's edges are HSE06's at r²SCAN's lattice, with the valence edge raised as spin–orbit coupling raises r²SCAN's. The code is our DFT code, but for the channel's lattice and spin–orbit shift and the glass's ε∞, which are VASP's.", "check_against_measurements": {"summary": "This method failed its check, against internal photoemission from one group on 12 channels and photoemission from seven groups on silicon. Between channels, a change in the insulator's conduction edge over the channel's valence edge was 0.68 eV off (root mean square), where 0.5 was allowed and predicting no change gives 0.70. A change of insulator was 0.69 eV off for electrons, against 0.64, and 0.87 for holes, against 0.92. Without silica, both were about twice as far off as predicting no change. Against internal photoemission, the conduction edges of insulators other than silica lay 0.5 eV too low on silicon, on average, and 0.5 eV too high on germanium. Barriers for holes were 0.7 eV too high on average, and Al₂O₃'s and HfO₂'s on silicon 0.9 to 2.3 eV too high. Nine of the alloy channels weren't compared, SiGe among them. The channel's gap, which the barrier for electrons subtracts, is unchecked, as are the density, the permittivity and the bonds.", "properties": {}}, "caveats": ["The potential feels no long-range field, and it sets where the ions near the interface end up, and so the interface's dipole. Melting eight pairs again in r²SCAN moved their mean barriers by up to 0.7 eV, and the standard errors leave that out.", "A stack has a gap if r²SCAN gives it over 0.3 eV at its one k-point. The others are averaged in, and the mean is unsound if they are the majority.", "By our own rule, a cell is partly crystallised if its cations' strongest Bragg peak is over half a perfect crystal's. Glassy ones have 0.15 to 0.4 of it, and some lie between.", "The hybrid's gaps of these glasses can miss those of real films by about 2 eV either way. Silica's is 9.9 eV against a measured 8.9 (Afanas'ev and Stesmans, 2000)."], "this_stack": {"electron_barrier_ev": 0.202, "hole_barrier_ev": 1.967, "r2scan_gap_at_one_k_point_ev": 1.226}, "mean_of_all_stacks": {"electron_barrier_ev": 0.315, "hole_barrier_ev": 1.855, "percent_with_a_gap": 100.0}, "partly_crystallised": false, "strongest_bragg_peak_of_the_cations": 0.193, "mean_atom_of_the_channel_faces": {"bonds_to_insulator_anions": 2.188, "bonds_to_insulator_cations": 0.312, "bonds_along_the_face": 0.0, "share_with_under_four_bonds": 0.125}, "largest_force_left_ev_angstrom": 0.055, "quench_ps": 13.8, "structure_from_learned_potential": {"lattice_angstrom": [[11.355, 0.0, 0.0], [0.0, 11.355, 0.0], [0.0, 0.0, 31.625]], "sites_fractional": [["Ga", 0.0152, 0.0018, 0.4427], ["In", 0.2307, 0.2275, 0.4486], ["Ga", 0.9822, 0.4732, 0.4399], ["In", 0.3021, 0.792, 0.4568], ["Ga", 0.5128, 0.0183, 0.4494], ["In", 0.7473, 0.2285, 0.4503], ["Ga", 0.4629, 0.4796, 0.4506], ["In", 0.774, 0.7787, 0.4545], ["P", 0.1148, 0.3631, 0.4004], ["P", 0.3897, 0.1291, 0.4036], ["P", 0.1302, 0.8637, 0.4064], ["P", 0.3829, 0.6285, 0.4062], ["P", 0.6114, 0.3711, 0.4105], ["P", 0.888, 0.121, 0.4017], ["P", 0.6162, 0.8714, 0.4081], ["P", 0.881, 0.6292, 0.4059], ["Ga", 0.9967, 0.247, 0.357], ["In", 0.2534, 0.0004, 0.3598], ["Ga", 0.0033, 0.7472, 0.3602], ["In", 0.2503, 0.5008, 0.3603], ["Ga", 0.5, 0.2537, 0.36], ["In", 0.7468, 0.9954, 0.3595], ["Ga", 0.5024, 0.7469, 0.3606], ["In", 0.7438, 0.4985, 0.3619], ["P", 0.1144, 0.125, 0.3142], ["P", 0.3856, 0.375, 0.3142], ["P", 0.1144, 0.625, 0.3142], ["P", 0.3856, 0.875, 0.3142], ["P", 0.6144, 0.125, 0.3142], ["P", 0.8856, 0.375, 0.3142], ["P", 0.6144, 0.625, 0.3142], ["P", 0.8856, 0.875, 0.3142], ["Ga", 0.0, 0.0, 0.2693], ["In", 0.25, 0.25, 0.2693], ["Ga", 0.0, 0.5, 0.2693], ["In", 0.25, 0.75, 0.2693], ["Ga", 0.5, 0.0, 0.2693], ["In", 0.75, 0.25, 0.2693], ["Ga", 0.5, 0.5, 0.2693], ["In", 0.75, 0.75, 0.2693], ["P", 0.1144, 0.375, 0.2244], ["P", 0.3856, 0.125, 0.2244], ["P", 0.1144, 0.875, 0.2244], ["P", 0.3856, 0.625, 0.2244], ["P", 0.6144, 0.375, 0.2244], ["P", 0.8856, 0.125, 0.2244], ["P", 0.6144, 0.875, 0.2244], ["P", 0.8856, 0.625, 0.2244], ["Ga", 0.0, 0.25, 0.1795], ["In", 0.25, 0.0, 0.1795], ["Ga", 0.0, 0.75, 0.1795], ["In", 0.25, 0.5, 0.1795], ["Ga", 0.5, 0.25, 0.1795], ["In", 0.75, 0.0, 0.1795], ["Ga", 0.5, 0.75, 0.1795], ["In", 0.75, 0.5, 0.1795], ["P", 0.1144, 0.125, 0.1346], ["P", 0.3856, 0.375, 0.1346], ["P", 0.1144, 0.625, 0.1346], ["P", 0.3856, 0.875, 0.1346], ["P", 0.6144, 0.125, 0.1346], ["P", 0.8856, 0.375, 0.1346], ["P", 0.6144, 0.625, 0.1346], ["P", 0.8856, 0.875, 0.1346], ["Ga", 0.9965, 0.9994, 0.0898], ["In", 0.25, 0.2513, 0.0891], ["Ga", 0.9993, 0.5046, 0.0902], ["In", 0.2438, 0.7536, 0.0878], ["Ga", 0.4983, 0.0003, 0.0909], ["In", 0.7484, 0.2526, 0.0898], ["Ga", 0.497, 0.5035, 0.0928], ["In", 0.7579, 0.7448, 0.0872], ["P", 0.1181, 0.3809, 0.0434], ["P", 0.3893, 0.1285, 0.0437], ["P", 0.109, 0.8839, 0.0414], ["P", 0.3787, 0.6139, 0.0477], ["P", 0.6205, 0.3983, 0.0481], ["P", 0.8792, 0.1156, 0.0441], ["P", 0.6152, 0.8812, 0.0458], ["P", 0.9109, 0.6353, 0.0435], ["Ga", 0.9608, 0.2821, 0.0128], ["In", 0.2415, 0.0135, 0.9974], ["Ga", 0.0538, 0.7543, 0.9819], ["In", 0.2605, 0.487, 0.9916], ["Ga", 0.5393, 0.2414, 0.0124], ["In", 0.7166, 0.0262, 0.9956], ["Ga", 0.4828, 0.7615, 0.01], ["In", 0.7741, 0.5124, 0.0011], ["O", 0.5607, 0.3354, 0.63], ["O", 0.7358, 0.9009, 0.9503], ["O", 0.4889, 0.2707, 0.5316], ["Ti", 0.9282, 0.8824, 0.5329], ["O", 0.2416, 0.4586, 0.7981], ["Ti", 0.8526, 0.6285, 0.5486], ["O", 0.8914, 0.4547, 0.7427], ["Ti", 0.0067, 0.5571, 0.7187], ["O", 0.4624, 0.701, 0.9546], ["O", 0.8949, 0.3564, 0.4654], ["Ti", 0.7232, 0.1299, 0.7084], ["O", 0.6413, 0.0864, 0.4773], ["Ti", 0.7383, 0.4242, 0.7186], ["O", 0.8095, 0.4979, 0.5217], ["O", 0.2117, 0.6922, 0.7858], ["O", 0.3391, 0.3164, 0.5871], ["O", 0.3382, 0.2845, 0.8747], ["Ti", 0.8423, 0.7717, 0.7655], ["O", 0.8081, 0.8269, 0.8717], ["O", 0.1915, 0.6526, 0.9724], ["O", 0.0058, 0.5335, 0.814], ["O", 0.6876, 0.6494, 0.9678], ["O", 0.0075, 0.9464, 0.8753], ["O", 0.2142, 0.8978, 0.8322], ["Ti", 0.2027, 0.2328, 0.9088], ["Ti", 0.3592, 0.3829, 0.7724], ["Ti", 0.5864, 0.6195, 0.748], ["Ti", 0.0023, 0.0671, 0.7594], ["Ti", 0.4373, 0.2079, 0.8303], ["Ti", 0.4824, 0.2399, 0.5885], ["O", 0.0844, 0.3227, 0.629], ["O", 0.5447, 0.077, 0.7916], ["Ti", 0.242, 0.8533, 0.7753], ["Ti", 0.4054, 0.7902, 0.6721], ["O", 0.8191, 0.2423, 0.899], ["O", 0.1283, 0.0835, 0.4734], ["O", 0.1707, 0.1398, 0.5886], ["Ti", 0.1133, 0.5881, 0.5328], ["Ti", 0.5891, 0.4927, 0.8268], ["O", 0.9632, 0.7003, 0.737], ["N", 0.8262, 0.9874, 0.5667], ["N", 0.6407, 0.1826, 0.9726], ["N", 0.6478, 0.2833, 0.7138], ["O", 0.9938, 0.5236, 0.5725], ["O", 0.2177, 0.4622, 0.5489], ["O", 0.7947, 0.408, 0.6615], ["Ti", 0.8897, 0.9405, 0.8381], ["O", 0.2134, 0.1155, 0.9457], ["O", 0.5977, 0.5085, 0.6974], ["O", 0.9952, 0.7297, 0.5447], ["Ti", 0.5655, 0.5784, 0.9301], ["Ti", 0.6617, 0.8381, 0.6857], ["O", 0.344, 0.3731, 0.4644], ["Ti", 0.7296, 0.2822, 0.6251], ["Ti", 0.7, 0.0779, 0.54], ["Ti", 0.3831, 0.914, 0.8512], ["O", 0.3218, 0.2175, 0.7797], ["O", 0.6537, 0.183, 0.5818], ["O", 0.2435, 0.5419, 0.8759], ["O", 0.8856, 0.3309, 0.8189], ["Ti", 0.9, 0.4878, 0.6199], ["O", 0.0928, 0.7096, 0.8625], ["Ti", 0.3025, 0.7616, 0.9483], ["Ti", 0.3966, 0.6575, 0.5318], ["N", 0.0838, 0.1817, 0.7237], ["Ti", 0.5003, 0.958, 0.751], ["O", 0.9222, 0.7314, 0.9499], ["O", 0.7206, 0.7226, 0.7255], ["O", 0.8129, 0.6741, 0.8075], ["O", 0.3171, 0.8974, 0.6431], ["O", 0.6463, 0.4381, 0.9397], ["Ti", 0.7341, 0.2997, 0.9427], ["Ti", 0.8499, 0.4836, 0.8059], ["O", 0.1659, 0.5362, 0.7198], ["O", 0.5724, 0.1675, 0.8631], ["O", 0.3045, 0.9845, 0.5574], ["O", 0.9786, 0.5557, 0.6639], ["N", 0.6824, 0.4994, 0.7706], ["N", 0.7787, 0.1439, 0.653], ["Ti", 0.8828, 0.3463, 0.5255], ["O", 0.7186, 0.8834, 0.7993], ["Ti", 0.4425, 0.8923, 0.5361], ["Ti", 0.2419, 0.127, 0.7314], ["N", 0.4592, 0.7594, 0.4957], ["O", 0.8005, 0.6021, 0.6027], ["Ti", 0.1548, 0.3118, 0.5772], ["O", 0.3538, 0.8635, 0.9892], ["Ti", 0.2919, 0.6277, 0.7289], ["O", 0.5742, 0.6623, 0.8084], ["O", 0.9431, 0.8996, 0.7828], ["O", 0.2853, 0.7932, 0.7212], ["Ti", 0.6341, 0.0413, 0.8388], ["Ti", 0.6735, 0.7687, 0.8398], ["Ti", 0.8558, 0.0108, 0.6272], ["O", 0.2369, 0.687, 0.5147], ["O", 0.7928, 0.2137, 0.516], ["O", 0.3201, 0.8161, 0.8939], ["O", 0.5576, 0.8016, 0.6468], ["O", 0.9059, 0.9133, 0.4752], ["O", 0.7313, 0.4748, 0.8487], ["O", 0.1498, 0.8502, 0.943], ["O", 0.4938, 0.5179, 0.8768], ["Ti", 0.1334, 0.846, 0.8815], ["Ti", 0.0914, 0.1785, 0.6622], ["O", 0.5578, 0.9005, 0.8578], ["Ti", 0.5204, 0.3681, 0.6866], ["N", 0.2439, 0.1276, 0.6704], ["O", 0.6315, 0.9908, 0.7115], ["O", 0.0637, 0.9639, 0.5392], ["O", 0.3872, 0.0246, 0.7259], ["Ti", 0.1847, 0.0705, 0.5336], ["N", 0.4862, 0.359, 0.8106], ["O", 0.5143, 0.8005, 0.724], ["O", 0.0555, 0.5437, 0.4852], ["O", 0.2471, 0.2302, 0.5177], ["O", 0.9925, 0.1081, 0.8126], ["O", 0.062, 0.2367, 0.882], ["O", 0.425, 0.5586, 0.7541], ["O", 0.4, 0.8752, 0.7925], ["O", 0.7955, 0.0722, 0.8463], ["O", 0.4187, 0.765, 0.5734], ["O", 0.849, 0.0998, 0.7395], ["Ti", 0.1536, 0.5804, 0.8269], ["O", 0.2223, 0.3693, 0.9378], ["O", 0.8355, 0.3433, 0.5882], ["O", 0.0308, 0.2983, 0.5411], ["O", 0.6489, 0.6863, 0.8923], ["O", 0.7969, 0.8895, 0.659], ["O", 0.4111, 0.4858, 0.9488], ["O", 0.1622, 0.9887, 0.7544], ["Ti", 0.3588, 0.3626, 0.5244], ["Ti", 0.298, 0.0423, 0.6207], ["Ti", 0.9191, 0.2152, 0.8552], ["O", 0.4422, 0.1037, 0.6147], ["O", 0.5772, 0.971, 0.545], ["O", 0.3839, 0.3504, 0.7125], ["O", 0.7843, 0.7552, 0.5196], ["O", 0.3841, 0.9632, 0.4808], ["O", 0.0024, 0.0492, 0.6444], ["Ti", 0.7757, 0.7635, 0.9309], ["N", 0.8544, 0.3535, 0.9789], ["Ti", 0.3493, 0.4441, 0.8963], ["O", 0.3634, 0.6388, 0.6747], ["O", 0.3647, 0.0629, 0.857], ["O", 0.4557, 0.5074, 0.5115]]}, "structure_after_r2scan": {"lattice_angstrom": [[11.355, 0.0, 0.0], [0.0, 11.355, 0.0], [0.0, 0.0, 31.625]], "sites_fractional": [["Ga", 0.0114, 0.002, 0.4415], ["In", 0.2264, 0.2289, 0.4477], ["Ga", 0.9763, 0.4745, 0.4387], ["In", 0.299, 0.7916, 0.4555], ["Ga", 0.5069, 0.0179, 0.4483], ["In", 0.7414, 0.2283, 0.4489], ["Ga", 0.4589, 0.4792, 0.45], ["In", 0.7687, 0.7804, 0.4531], ["P", 0.1108, 0.3643, 0.3999], ["P", 0.3861, 0.1315, 0.4029], ["P", 0.127, 0.8629, 0.406], ["P", 0.3809, 0.6297, 0.4056], ["P", 0.6072, 0.3716, 0.4096], ["P", 0.8852, 0.1227, 0.4011], ["P", 0.6116, 0.8718, 0.407], ["P", 0.8779, 0.632, 0.4051], ["Ga", 0.9956, 0.2465, 0.3565], ["In", 0.2517, 0.9992, 0.3598], ["Ga", 0.0024, 0.7477, 0.3597], ["In", 0.2492, 0.5, 0.3601], ["Ga", 0.4991, 0.2533, 0.3593], ["In", 0.7457, 0.9946, 0.3593], ["Ga", 0.5007, 0.7462, 0.3598], ["In", 0.7429, 0.4979, 0.3617], ["P", 0.1144, 0.125, 0.3142], ["P", 0.3856, 0.375, 0.3142], ["P", 0.1144, 0.625, 0.3142], ["P", 0.3856, 0.875, 0.3142], ["P", 0.6144, 0.125, 0.3142], ["P", 0.8856, 0.375, 0.3142], ["P", 0.6144, 0.625, 0.3142], ["P", 0.8856, 0.875, 0.3142], ["Ga", 0.0, 0.0, 0.2693], ["In", 0.25, 0.25, 0.2693], ["Ga", 0.0, 0.5, 0.2693], ["In", 0.25, 0.75, 0.2693], ["Ga", 0.5, 0.0, 0.2693], ["In", 0.75, 0.25, 0.2693], ["Ga", 0.5, 0.5, 0.2693], ["In", 0.75, 0.75, 0.2693], ["P", 0.1144, 0.375, 0.2244], ["P", 0.3856, 0.125, 0.2244], ["P", 0.1144, 0.875, 0.2244], ["P", 0.3856, 0.625, 0.2244], ["P", 0.6144, 0.375, 0.2244], ["P", 0.8856, 0.125, 0.2244], ["P", 0.6144, 0.875, 0.2244], ["P", 0.8856, 0.625, 0.2244], ["Ga", 0.0, 0.25, 0.1795], ["In", 0.25, 0.0, 0.1795], ["Ga", 0.0, 0.75, 0.1795], ["In", 0.25, 0.5, 0.1795], ["Ga", 0.5, 0.25, 0.1795], ["In", 0.75, 0.0, 0.1795], ["Ga", 0.5, 0.75, 0.1795], ["In", 0.75, 0.5, 0.1795], ["P", 0.1144, 0.125, 0.1346], ["P", 0.3856, 0.375, 0.1346], ["P", 0.1144, 0.625, 0.1346], ["P", 0.3856, 0.875, 0.1346], ["P", 0.6144, 0.125, 0.1346], ["P", 0.8856, 0.375, 0.1346], ["P", 0.6144, 0.625, 0.1346], ["P", 0.8856, 0.875, 0.1346], ["Ga", 0.9973, 0.9986, 0.0894], ["In", 0.2496, 0.2519, 0.089], ["Ga", 0.9996, 0.5048, 0.0897], ["In", 0.2443, 0.7535, 0.0875], ["Ga", 0.4981, 0.0003, 0.0905], ["In", 0.7487, 0.2521, 0.0896], ["Ga", 0.4969, 0.5033, 0.0925], ["In", 0.7569, 0.7458, 0.0872], ["P", 0.1178, 0.3815, 0.0424], ["P", 0.3906, 0.1299, 0.0432], ["P", 0.1093, 0.8838, 0.0402], ["P", 0.379, 0.6137, 0.0467], ["P", 0.621, 0.3984, 0.0473], ["P", 0.8794, 0.1149, 0.0432], ["P", 0.6143, 0.8812, 0.0449], ["P", 0.912, 0.6386, 0.0432], ["Ga", 0.9584, 0.2832, 0.0123], ["In", 0.2432, 0.016, 0.997], ["Ga", 0.0536, 0.7551, 0.9805], ["In", 0.2599, 0.4894, 0.9904], ["Ga", 0.5417, 0.2411, 0.0111], ["In", 0.7171, 0.0253, 0.9949], ["Ga", 0.4803, 0.7625, 0.0087], ["In", 0.7754, 0.5132, 0.0016], ["O", 0.5545, 0.3371, 0.6283], ["O", 0.7366, 0.8974, 0.9498], ["O", 0.4807, 0.272, 0.5302], ["Ti", 0.9204, 0.8831, 0.5309], ["O", 0.2381, 0.4631, 0.7949], ["Ti", 0.8455, 0.6302, 0.5464], ["O", 0.8861, 0.4579, 0.7408], ["Ti", 0.9996, 0.5612, 0.7163], ["O", 0.4617, 0.7027, 0.9529], ["O", 0.8886, 0.3569, 0.4634], ["Ti", 0.7181, 0.13, 0.706], ["O", 0.6352, 0.0858, 0.4765], ["Ti", 0.7328, 0.4246, 0.7162], ["O", 0.8037, 0.5015, 0.5185], ["O", 0.2062, 0.6942, 0.7837], ["O", 0.3324, 0.3196, 0.5863], ["O", 0.3362, 0.2856, 0.8731], ["Ti", 0.8361, 0.7737, 0.7637], ["O", 0.8052, 0.8269, 0.8703], ["O", 0.1917, 0.6544, 0.9703], ["O", 0.0025, 0.5347, 0.812], ["O", 0.6879, 0.6449, 0.9656], ["O", 0.0053, 0.9488, 0.8736], ["O", 0.2098, 0.8995, 0.8299], ["Ti", 0.2021, 0.2346, 0.9078], ["Ti", 0.3539, 0.3809, 0.7703], ["Ti", 0.5805, 0.6217, 0.7471], ["Ti", 0.9968, 0.0676, 0.7573], ["Ti", 0.4355, 0.2086, 0.8286], ["Ti", 0.474, 0.2415, 0.5868], ["O", 0.0743, 0.3231, 0.627], ["O", 0.5433, 0.0777, 0.7876], ["Ti", 0.2347, 0.8556, 0.7731], ["Ti", 0.397, 0.7919, 0.6701], ["O", 0.8192, 0.2417, 0.8974], ["O", 0.1229, 0.0848, 0.4724], ["O", 0.163, 0.1417, 0.5869], ["Ti", 0.1066, 0.5928, 0.5312], ["Ti", 0.5877, 0.493, 0.8251], ["O", 0.9576, 0.7051, 0.7343], ["N", 0.819, 0.9894, 0.5646], ["N", 0.643, 0.182, 0.9711], ["N", 0.6414, 0.2842, 0.712], ["O", 0.9853, 0.5244, 0.5706], ["O", 0.208, 0.4625, 0.5477], ["O", 0.7873, 0.4081, 0.6593], ["Ti", 0.887, 0.9396, 0.8368], ["O", 0.2151, 0.1169, 0.944], ["O", 0.5941, 0.509, 0.6956], ["O", 0.989, 0.73, 0.5425], ["Ti", 0.5631, 0.5755, 0.929], ["Ti", 0.6552, 0.8394, 0.683], ["O", 0.3386, 0.3746, 0.4633], ["Ti", 0.7222, 0.2821, 0.6225], ["Ti", 0.6921, 0.0791, 0.538], ["Ti", 0.3787, 0.9156, 0.8484], ["O", 0.318, 0.2189, 0.7782], ["O", 0.6459, 0.1849, 0.5801], ["O", 0.2419, 0.5419, 0.8734], ["O", 0.8824, 0.3312, 0.8169], ["Ti", 0.8911, 0.4899, 0.6177], ["O", 0.0913, 0.7112, 0.8608], ["Ti", 0.3021, 0.764, 0.9465], ["Ti", 0.3927, 0.6605, 0.5308], ["N", 0.0768, 0.1828, 0.7204], ["Ti", 0.4934, 0.9603, 0.7476], ["O", 0.9227, 0.7303, 0.9479], ["O", 0.7127, 0.7254, 0.724], ["O", 0.8102, 0.6757, 0.8056], ["O", 0.3071, 0.8979, 0.6407], ["O", 0.6438, 0.435, 0.9373], ["Ti", 0.7349, 0.2999, 0.9416], ["Ti", 0.8469, 0.4834, 0.8039], ["O", 0.1587, 0.5401, 0.717], ["O", 0.5706, 0.1661, 0.8595], ["O", 0.2959, 0.9854, 0.5554], ["O", 0.97, 0.5592, 0.6618], ["N", 0.6774, 0.4999, 0.7688], ["N", 0.775, 0.1462, 0.651], ["Ti", 0.8758, 0.3482, 0.5233], ["O", 0.7166, 0.8847, 0.7977], ["Ti", 0.4355, 0.8945, 0.5353], ["Ti", 0.2349, 0.1301, 0.7278], ["N", 0.4582, 0.761, 0.4954], ["O", 0.7913, 0.6026, 0.6004], ["Ti", 0.146, 0.315, 0.5751], ["O", 0.3533, 0.8652, 0.9874], ["Ti", 0.2858, 0.6292, 0.7271], ["O", 0.5708, 0.6637, 0.807], ["O", 0.9401, 0.9011, 0.7815], ["O", 0.2792, 0.7948, 0.7192], ["Ti", 0.6334, 0.0402, 0.8344], ["Ti", 0.6697, 0.7694, 0.8393], ["Ti", 0.8491, 0.0115, 0.6248], ["O", 0.2323, 0.6878, 0.5127], ["O", 0.7854, 0.2159, 0.5146], ["O", 0.3178, 0.8195, 0.8918], ["O", 0.5491, 0.8043, 0.6447], ["O", 0.9005, 0.9143, 0.4734], ["O", 0.7293, 0.4753, 0.8472], ["O", 0.1481, 0.8512, 0.941], ["O", 0.4922, 0.5184, 0.875], ["Ti", 0.1313, 0.8476, 0.88], ["Ti", 0.0823, 0.1782, 0.6587], ["O", 0.5547, 0.9025, 0.8545], ["Ti", 0.5153, 0.3697, 0.6846], ["N", 0.2359, 0.1301, 0.6674], ["O", 0.6255, 0.9918, 0.7086], ["O", 0.0558, 0.9646, 0.5378], ["O", 0.3821, 0.0291, 0.7221], ["Ti", 0.175, 0.0718, 0.5321], ["N", 0.4828, 0.3598, 0.8081], ["O", 0.5066, 0.8035, 0.7214], ["O", 0.05, 0.5457, 0.4838], ["O", 0.2393, 0.2336, 0.5167], ["O", 0.9917, 0.1125, 0.8097], ["O", 0.0614, 0.2386, 0.8801], ["O", 0.422, 0.5621, 0.7516], ["O", 0.3931, 0.8786, 0.7893], ["O", 0.7944, 0.0729, 0.8435], ["O", 0.4099, 0.7683, 0.5727], ["O", 0.8428, 0.1003, 0.7376], ["Ti", 0.1502, 0.5817, 0.825], ["O", 0.2228, 0.3711, 0.9362], ["O", 0.8266, 0.3475, 0.5857], ["O", 0.0225, 0.2976, 0.5393], ["O", 0.646, 0.6872, 0.8905], ["O", 0.7903, 0.8901, 0.6567], ["O", 0.4112, 0.4874, 0.9468], ["O", 0.1572, 0.9919, 0.7514], ["Ti", 0.3507, 0.3663, 0.5234], ["Ti", 0.2901, 0.0422, 0.618], ["Ti", 0.9186, 0.2158, 0.8536], ["O", 0.434, 0.1035, 0.6125], ["O", 0.5698, 0.9725, 0.5446], ["O", 0.3788, 0.3518, 0.7106], ["O", 0.7783, 0.7588, 0.5183], ["O", 0.3779, 0.9613, 0.4792], ["O", 0.9967, 0.046, 0.6412], ["Ti", 0.7751, 0.7611, 0.9299], ["N", 0.8541, 0.3561, 0.9775], ["Ti", 0.3483, 0.4448, 0.8942], ["O", 0.3565, 0.6401, 0.6727], ["O", 0.3606, 0.0641, 0.8544], ["O", 0.4484, 0.5081, 0.5109]]}, "definitions": "The barrier for holes is the channel's valence edge less the insulator's, and that for electrons is the insulator's conduction edge less the channel's. By our own rule, the glass's valence edge passes over one filled level for every 20 anions, which in oxides usually puts it 0.2 to 0.7 eV under the highest, and with nitrogen can put it further. Its conduction edge passes over up to as many empty levels that are spread over fewer than ten atoms.", "run_times": ["r²SCAN and HSE06 on the channel's crystal in our DFT code (8 atoms): 85 s on 16 vCPUs (Intel Xeon).", "melt, quench and vibrations of the glass with PET-MAD, 6 runs (105 atoms): 2,280 to 2,873 s each on 4 vCPUs (AMD EPYC).", "r²SCAN relaxation of the glass in our DFT code, 6 runs (105 atoms): 161 to 489 s each on 16 vCPUs (AMD EPYC).", "levels of the glass in our DFT code, once with HSE06 and twice with dielectric-dependent PBE0, 6 runs (105 atoms): 326 to 529 s each on 16 vCPUs (AMD EPYC, Intel Xeon).", "melt and quench of the insulator on the channel with PET-MAD, 10 runs (233 atoms): 961 to 1,650 s each on 16 vCPUs (AMD EPYC).", "r²SCAN relaxation of the stack in our DFT code, 10 runs (233 atoms): 138 to 471 s each on 16 vCPUs (AMD EPYC, Intel Xeon)."]}